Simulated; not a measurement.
{"formula": "AuSbO4", "space_group": "Cmmm", "property": "electric field gradients and quadrupole couplings", "method": {"name": "r²SCAN+rVV10", "program": "dft", "known_error": "These runs use's own PAW data, which differ from the ground state's."}, "notes": ["The gradients are for atoms at rest. Vzz is the tensor's principal value of largest size. A coupling is the size of eQVzz/h, for the isotope's tabulated quadrupole moment Q (Stone, IAEA, INDC(NDS)-0833, 2021). A site's number counts its element's sites in the structure's order.", "Spin–orbit coupling is left out, which can move the gradients at and beside Au and Sb. In our tests it moved some heavy elements' by next to nothing, and Bi's in Bi₂Se₃ by over half.", "The remaining notes are on the crystal's structure and ground state.", "In our tests on compounds of Rh, Ir, Pd, Pt or Au with oxygen or a halogen, the gap in r²SCAN+rVV10 was typically 30 to 50% narrower than HSE06's, which may itself be too wide."], "caution": "Some of these results are doubtful; see the notes after them.", "structure": {"cell": {"a": 6.634, "b": 8.205, "c": 3.031}, "sites": [["Au", "2a", 0, 0, 0], ["Sb", "2c", 0.5, 0, 0.5], ["O", "4h", 0.1934, 0, 0.5], ["O", "4i", 0, 0.3442, 0]], "relaxed_in": "r²SCAN+rVV10", "starting_structure": "a calculated one from the Alexandria database"}, "values": {"sites": {"Au": {"Vzz_1e21_V_per_m2": -27.4, "asymmetry": 0.61, "Vzz_axis": "along b", "isotope": "197Au", "quadrupole_coupling_size_MHz": 363, "highest_NQR_line_MHz": 192}, "Sb": {"Vzz_1e21_V_per_m2": -17.3, "asymmetry": 0.98, "isotope": "121Sb", "quadrupole_coupling_size_MHz": 228, "highest_NQR_line_MHz": 60.4}, "O1": {"Vzz_1e21_V_per_m2": -17.8, "asymmetry": 0.06, "isotope": "17O", "quadrupole_coupling_size_MHz": 11.0, "highest_NQR_line_MHz": 3.3}, "O2": {"Vzz_1e21_V_per_m2": 10.6, "asymmetry": 0.88, "isotope": "17O", "quadrupole_coupling_size_MHz": 6.59, "highest_NQR_line_MHz": 1.78}}}, "ground_state": {"method": "r²SCAN+rVV10", "program": "dft", "energy_above_hull_meV_per_atom": 65, "magnetic_order": "none"}, "notes_on_the_results": {"notes": ["By Löwdin's projections in the DFT code, Au's d orbitals hold 8.94 electrons, and dxy + dx²−y² − (dxz + dyz)/2 − dz² is −0.84, with z along the axis of Vzz. These counts move charge from anions to cations, so they compare only between sites with like neighbours, and to about 0.03 electron. A positive imbalance makes Vzz more positive, but uneven p orbitals, which aren't counted, often outweigh it.", "The gradient at Au is less sure than the known error says. Those of linear gold(I) were 11 to 38% too small, and those of square-planar gold(III) up to 1.9 mm/s off, most of all where the measured one is near zero.", "Where the asymmetry is near 1, Vzz's sign and axis say little."]}, "run_times": {"this_property": ["r²SCAN+rVV10 single point with electric field gradients (6 atoms, 432 k-points): 10 s on 4 vCPUs (Intel Xeon).", "r²SCAN+rVV10 single point (6 atoms, 432 k-points): 9 s on 4 vCPUs (AMD EPYC).", "Together these used 76 vCPU-seconds."]}}